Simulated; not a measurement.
{"formula": "SnGeSi2", "space_group": "I-42d", "property": "lattice thermal conductivity", "of": {"temperature_K": 300}, "method": {"name": "the phonons' Boltzmann equation with three-phonon, four-phonon and isotope scattering, and wave-like tunnelling between branches, on forces from r²SCAN", "program": "The DFT code, phono3py 4.13 and FourPhonon 1.3, with our own scripts for the force constants", "known_error": "In our test of r²SCAN near 300 K on 44 crystals that are bonded in three dimensions, it lay typically 13% above single crystals' measured values and 50% above polycrystals', and one in ten was off by a factor of 2."}, "notes": ["Sn and Ge are ordered here on sites with like surroundings, over which a real sample may mix them at random. The conductivity is the ordered model's. Scattering by disorder is left out, so the disordered alloy's may be several times lower, above all where it mixes unlike masses.", "The conductivity is a mean over directions, for the perfect lattice as it is at 0 K, whether or not that survives to this temperature.", "The force constants were fitted to the forces in 140 randomly displaced supercells, with Born charges found by perturbation theory with r²SCAN.", "The strongest bonds set the cubic forces' share, which says little of a loosely held atom.", "The carriers' medians are weighted by the heat that each mode carries, and that of the free path needn't be the product of the other two. These medians follow whichever modes still carry the heat, so more scattering can raise them.", "Branches are counted from the lowest at each wavevector.", "The phonons' mesh has 1,210 wavevectors, and a listed mode's share of the heat is that of all its equivalent wavevectors together. The modes nearest Γ also stand for the longer waves that the mesh misses, so their shares, and those of the lowest frequencies, depend on the mesh.", "The grains' walls are taken to scatter every phonon. The values by axis within one grain include tunnelling.", "Wavevectors q are in the reciprocal axes of the conventional cell.", "The values leave out spin–orbit coupling."], "values": {"conductivity_W_per_m_K": 55, "conductivity_by_axis_W_per_m_K": {"a": 57, "b": 57, "c": 51}, "isotopically_pure_conductivity_W_per_m_K": 71, "conductivity_in_100_nm_grains_W_per_m_K": 13, "conductivity_by_axis_within_one_100_nm_grain_W_per_m_K": {"a": 14, "b": 14, "c": 12}, "frequency_below_which_heat_is_carried_in_100_nm_grains_cm-1": {"50%": 84, "90%": 140}, "percent_of_heat_by_the_lowest_three_branches_in_100_nm_grains": 48, "lattice_thermal_diffusivity_mm2_per_s": 36, "isochoric_heat_capacity_MJ_per_m3_K": 1.51, "heat_carriers": {"median_free_path_nm": 670, "median_speed_km_per_s": 2.8, "median_lifetime_ps": 230, "percent_of_heat_capacity_that_carries_half_the_heat": 1.2}, "frequency_below_which_heat_is_carried_cm-1": {"50%": 55, "90%": 111}, "percent_of_heat_by_frequency_cm-1": {"0 to 20": 3, "20 to 40": 24, "40 to 60": 31, "60 to 80": 20, "80 to 100": 8, "100 to 120": 7, "120 to 140": 4, "over 140": 3}, "percent_of_heat_by_branch": {"1": 30, "2": 28, "3": 21, "4": 2, "5": 3, "6": 3, "7 to 24": 12}, "modes_that_carry_the_most_heat": [{"branch": 3, "at": "q = (1/11, 0, 0)", "equivalent_wavevectors": 4, "frequency_cm-1": 28, "speed_km_per_s": 5.3, "lifetime_ps": 700, "percent_of_heat": 4.5}, {"branch": 1, "at": "q = (1/11, 0, 1/5)", "equivalent_wavevectors": 8, "frequency_cm-1": 23, "speed_km_per_s": 2.8, "lifetime_ps": 980, "percent_of_heat": 3.3}, {"branch": 3, "at": "q = (1/11, 0, 1/5)", "equivalent_wavevectors": 8, "frequency_cm-1": 44, "speed_km_per_s": 5.4, "lifetime_ps": 260, "percent_of_heat": 3.2}, {"branch": 3, "at": "q = (1/11, 1/11, 1/5)", "equivalent_wavevectors": 8, "frequency_cm-1": 56, "speed_km_per_s": 5.6, "lifetime_ps": 220, "percent_of_heat": 2.5}, {"branch": 1, "at": "q = (2/11, 1/11, 1/5)", "equivalent_wavevectors": 16, "frequency_cm-1": 39, "speed_km_per_s": 3.0, "lifetime_ps": 340, "percent_of_heat": 1.9}, {"branch": 3, "at": "q = (1/11, 1/11, 0)", "equivalent_wavevectors": 4, "frequency_cm-1": 43, "speed_km_per_s": 5.5, "lifetime_ps": 270, "percent_of_heat": 1.6}, {"branch": 2, "at": "q = (1/11, 0, 1/5)", "equivalent_wavevectors": 8, "frequency_cm-1": 29, "speed_km_per_s": 3.6, "lifetime_ps": 290, "percent_of_heat": 1.6}, {"branch": 2, "at": "q = (1/11, 0, 0)", "equivalent_wavevectors": 4, "frequency_cm-1": 20, "speed_km_per_s": 3.6, "lifetime_ps": 530, "percent_of_heat": 1.6}], "heat_capacity_weighted_anharmonic_linewidth_percent_of_frequency": 0.19, "cubic_forces_at_classical_thermal_displacements_percent_of_harmonic": 15, "four_phonon_percent_of_heat_carrying_phonons_scattering": 10, "tunnelling_percent_of_conductivity": 0}, "structure": {"cell": {"a": 5.788, "c": 11.509}, "sites": [["Sn", "4a", 0, 0, 0], ["Ge", "4b", 0, 0, 0.5], ["Si", "8d", 0.2765, 0.25, 0.125]], "relaxed_in": "r²SCAN", "starting_structure": "a calculated one from the Alexandria database"}, "ground_state": {"method": "r²SCAN", "program": "dft", "energy_above_hull_meV_per_atom": 99, "magnetic_order": "none"}, "notes_on_the_results": {"notes": ["The conductivity would be 12% higher without four-phonon scattering, and unchanged in the relaxation-time approximation.", "Our own correction for the longest sound waves, which phono3py's mesh samples poorly, gives 11% of the conductivity.", "By the fitted force constants, the lowest optical mode at Γ is 84 cm⁻¹, moving the atoms mostly perpendicular to c, with 66% of its kinetic energy on Sn, 17% on Si and 17% on Ge; and the lowest mode of the waves that double the cell, at q = (1/2, 1/2, 0), is 65 cm⁻¹, moving the atoms mostly perpendicular to c, with 56% of its kinetic energy on Sn, 24% on Ge and 20% on Si. A mode can be low because its atoms are heavy, so these shares needn't show which atom is held most loosely.", "A separate calculation of its harmonic spectrum, by frozen waves, found no imaginary mode at its own wavevectors.", "The remaining notes are on the crystal's structure and ground state.", "At its size, the gap in r²SCAN is typically 20 to 40% too narrow, by our tests, and can be under half the real one."]}, "run_times": {"this_property": ["Drawing of randomly displaced supercells: 1 s on 4 vCPUs (Intel Xeon).", "r²SCAN single point, 80 runs: from 6 s (40 atoms, 9 k-points) to 13 s (40 atoms, 12 k-points) on 16 vCPUs (AMD EPYC), summing to 12 min.", "r²SCAN single point, 64 runs: from 12 s (24 atoms, 9 k-points) to 26 s (40 atoms, 6 k-points) on 4 vCPUs (AMD EPYC), summing to 21 min.", "r²SCAN DFPT permittivity and Born charges with their ground state (8 atoms, 147 k-points, 10×10×10 k-mesh for the density and further k-points of its own for the field's response): 80 s on 16 vCPUs (AMD EPYC).", "phono3py and FourPhonon, phonon Boltzmann transport with three-phonon scattering and randomly sampled four-phonon processes, after a fit of force constants to given forces (8 atoms, 1,210 three-phonon q-points): 3.8 min on 16 vCPUs (AMD EPYC).", "Together these used 6.0 vCPU-hours."]}}